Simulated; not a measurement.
{"step": "Ru(CH3)Cp(CO)2* + H* → RuCp(CO)2* + CH4*", "covered_by": "H*, 16 in the cell, or 10.1 a nm²", "abbreviations": {"Cp": "cyclopentadienyl, C5H5"}, "face": "Ru(0001)", "about": "Part of a network of reactions for the thermal atomic layer deposition of Ru on itself. The slab was cut from the crystal at rev-vdW-DF2's lattice (a = 2.711, c = 4.276 Å), and is 6.4 Å thick, with its lowest 50% of atoms held. In rev-vdW-DF2's tests of this slab with Cl, CO and an adatom, a finer k-mesh than the energies' moved an energy of adsorption by up to 0.01 eV (0.5%), a wider cell (where the site was the same) by 0.01 eV (0.6%), and more held layers by 0.07 eV (3.3%), where the percentages are of those energies' mean size.", "method": "Plane-wave PAW DFT in our DFT code. rev-vdW-DF2 made the structures and vibrations, from starts that learned potentials proposed, and r²SCAN+rVV10, optB88-vdW and RPBE are single points on those structures. optB88-vdW is close kin to rev-vdW-DF2, so their agreement shows little. RPBE has no dispersion, so it binds large fragments too weakly, to the slab and to each other. A star marks what is adsorbed. Energies are electronic, with no zero-point energy unless they say so. PET-MAD ran with D3 dispersion. The slab is Ru100, with its lowest 50 atoms held, in a cell of 1.59 nm² by 25 Å, with a dipole correction. Its k-mesh is 2×2 shifted for structures and 3×3 shifted for energies, which are extrapolated from a Gaussian smearing of 0.2 eV. Each energy had a search for lower electronic states. rev-vdW-DF2's also tested for a magnet, and the other methods have spin only where it found one. In a bond or a structure the slab's atoms are marked (s) and the layer's (l), and z is from the slab's highest atom under the layer alone. Atoms count as bonded within 1.22 times the sum of their covalent radii plus 0.1 Å, and hollows of different stacking aren't told apart. Wavenumbers are with the slab held still, so by the reduced mass the stretch of a bond to one of its atoms is too low, by up to about half where that atom is much the lighter. The layer is held still too, so the stretch of a heavy atom's bond to one of its light atoms can be several times too low. The layer's copies are spectators, and whatever the equation names is added to them. Every structure has that same count, which stay whole on the slab but are arranged anew, and its energy is taken against the layer alone, as its own search arranged it, which needn't be the lowest way. What is added can squeeze the spectators into the rest of a small cell, which can cost more than on a wide face at this coverage. Only a metal atom that is added, bare or in a complex, may bond to spectators, and not if one of its ligands is their like. Any other bond to one counts as another species, and so as another step. Whether such a layer would form, or last at a process's temperature, isn't tested here. Each reactant and product is at its lowest found, in a cell of its own with the whole layer. But Ru(CH3)Cp(CO)2* was sought by landing the free molecule, so a lower form may lie behind a barrier. A path may pass through such a form, and the values still count from the given one.", "the_layer_alone_in_rev-vdW-DF2": {"copies_by_their_bonds": {"H to 3 Ru": 16}}, "search": "The learned potential PET-MAD began 18 scans and 40 guesses with the bonds half made, tried tops in 64 further arrangements of the spectators, and refined the lowest. DFT tried 2 of its lowest paths, and a lower one may exist. Moves between sites, of the spectators too, are taken to be faster than the step.", "known_errors": ["Against 15 barriers of small molecules on Ru, Rh, Ir and NiAl, derived from measurements (three are those of functionals that match molecular beams, one of them RPBE), the mean absolute error was 0.41 eV (46% of the mean size) in rev-vdW-DF2, 0.50 (55%) in r²SCAN+rVV10, 0.35 (39%) in optB88-vdW and 0.16 (18%) in RPBE. On average rev-vdW-DF2 put the 7 from the gas 0.56 eV (77%) too low, the 5 splittings on the surface 0.29 eV (31%) too low and the 3 recombinations 0.28 eV (22%) too high. In rev-vdW-DF2, 29 differences between them of over 0.2 eV (0.87 on average) were 58% off, and 86% had the right sign. So rev-vdW-DF2 missed our pass mark (0.2 eV and 25%, with differences under 50% off and 85% right in sign). RPBE met it. Trends between faces are barely tested. No measured case had a halogen, a precursor or a large ligand, or was on Mo or a silicide.", "In all 26 whole reactions that were checked against tabulated enthalpies (of metal halides, carbonyls and RuO₄), all four methods put the way from the gaseous precursor to the film too far uphill, by a mean 1.6 to 1.9 eV a molecule (47% to 57% of the mean size). Their spread doesn't show this error, and how it's shared among the steps is unknown.", "That check is of clean faces. Among spectators only two values were checked, water's binding among O on Ru and CO's barrier to burning among O on Rh (with 0.44 of a layer, against the measured 0.5), and the mean absolute error was 0.18 eV (20% of the mean size) in rev-vdW-DF2, 0.33 (37%) in r²SCAN+rVV10, 0.18 (21%) in optB88-vdW and 0.27 (30%) in RPBE. These are too few for a pass.", "A lower arrangement may exist. A fragment that is no step's reactant has seldom had such a start.", "Of 161 random states and tops on covered faces, a search twice as long from another seed found one lower by over 0.1 eV for 29 (18%), by 1.12 eV at most, and only a higher one for 25. It found one for 1 of the 2 that had none.", "In 14 random cases with no spin in the narrower cells, VASP's r²SCAN+rVV10 gave the saddles' heights over their two ends within 0.008 eV of this program's on average (1.0% of their mean size), and 0.04 eV at worst."], "outcome": "The top is a saddle that was converged on DFT's forces, with a negative curvature along its mode. DFT relaxations from its two sides gave the structures before and after it. Those could stop at 0.05 eV/Å, so either may be a shelf and no true minimum.", "top_above_the_reactants_eV": {"covered": {"rev-vdW-DF2": 1.17, "r²SCAN+rVV10": 1.27, "optB88-vdW": 1.12, "RPBE": 1.01, "range": "0.26 eV, 23% of their mean size (0.15 eV without RPBE)"}}, "rates": {"about": "By transition-state theory, at kT/h over the highest in free energy of the top and the two sides, with no tunnelling, diffusion or count of equivalent paths. Where two fragments meet, a constant is per site, and is to be multiplied by both coverages. The adsorbate's atoms vibrate harmonically on a rigid slab, with imaginary modes and those under 50 cm⁻¹ raised to that, which understates the entropy of what is loosely bound. They leave out the layer's own vibrations and the entropy of its arrangements. The products apart have no energy here, so no rise to them is counted.", "°C": [200, 300, 400], "forward": {"rev-vdW-DF2_zero_point_change_to_the_top_eV": -0.07, "rev-vdW-DF2_prefactor_over_the_top_at_300_°C_per_s": "5.1e+13", "log10_rate_constant_per_s": {"rev-vdW-DF2": [1.9, 4.0, 5.6], "r²SCAN+rVV10": [0.9, 3.2, 4.9], "optB88-vdW": [2.5, 4.5, 6.0], "RPBE": [3.6, 5.4, 6.8], "range": [2.7, 2.2, 1.9], "range_without_RPBE": [1.6, 1.3, 1.1]}}}, "in_rev-vdW-DF2": {"apart": {"Ru(CH3)Cp(CO)2*": "Ru to 3 Ru; C to 3 Ru (×2); O to 1 Ru (×2)", "H*": "H to 3 Ru"}, "along_the_path": {"before": {"eV_against_the_top_on_the_structures_mesh": -0.93, "parting_Ru1–C2_Å": 2.19, "forming_C2–H20_Å": 2.79, "bonded": "Ru to 2 Ru; C to 1 Ru; C to 3 Ru; O to 1 Ru; H to 3 Ru"}, "top": {"eV_against_the_top_on_the_structures_mesh": 0.0, "parting_Ru1–C2_Å": 2.27, "forming_C2–H20_Å": 1.62, "bonded": "Ru to 3 Ru; C to 1 Ru; C to 3 Ru; O to 1 Ru; H to 1 Ru"}, "after": {"eV_against_the_top_on_the_structures_mesh": -1.87, "parting_Ru1–C2_Å": 4.49, "forming_C2–H20_Å": 1.1, "bonded": "Ru to 3 Ru; C to 1 Ru; C to 3 Ru; O to 1 Ru"}}, "at_the_top": {"bonds_to_the_slab_Å": {"Ru1–Ru(s)": [2.78, 2.95, 2.98], "C16–Ru(s)": [1.93], "C18–Ru(s)": [2.1, 2.11, 2.17], "O19–Ru(s)": [2.16], "H20–Ru(s)": [1.88]}, "own_bonds_Å": {"Ru1–C2": 2.27, "Ru1–C6": 2.26, "Ru1–C8": 2.32, "C6–C8": 1.43, "Ru1–C10": 2.32, "C8–C10": 1.43, "Ru1–C12": 2.26, "C10–C12": 1.42, "Ru1–C14": 2.21, "C6–C14": 1.43, "C12–C14": 1.44, "Ru1–C16": 2.18, "C16–O17": 1.2, "Ru1–C18": 2.13, "C18–O19": 1.27, "Ru1–H20": 1.78}, "bader_charge_e": -0.62, "bader_charges_e": {"Ru1": 0.67, "C2": -0.17, "C6": -0.08, "C8": -0.1, "C10": -0.06, "C12": -0.08, "C14": -0.1, "C16": 0.67, "O17": -1.12, "C18": 0.31, "O19": -1.05}, "work_function_eV": {"the_layer_alone": 5.28, "with_it": 4.38}, "wavenumbers_cm-1": "502i 42 50 62 75 110 117 137 149 173 180 210 252 276 294 314 327 345 354 370 408 434 445 510 561 568 640 795 812 816 828 841 863 888 906 914 988 1006 1047 1053 1109 1148 1247 1295 1327 1342 1347 1401 1403 1420 1434 1686 2945 3030 3070 3118 3138 3144 3155 3161", "to_the_nearest_spectators_Å": ["H4–H(l) 2.54", "H9–H(l) 2.73", "H9–H(l) 2.80"], "structure_Å": "Ru1 0.00 0.00 2.48; C2 -1.13 -1.81 3.26; H3 -1.41 -1.42 4.24; H4 -2.05 -2.12 2.75; H5 -0.45 -2.66 3.35; C6 -0.08 1.97 3.58; H7 -0.74 2.77 3.25; C8 1.28 1.80 3.19; H9 1.85 2.47 2.55; C10 1.78 0.62 3.84; H11 2.77 0.20 3.70; C12 0.74 0.06 4.61; H13 0.81 -0.85 5.21; C14 -0.43 0.89 4.45; H15 -1.40 0.74 4.91; C16 -1.99 0.63 1.84; O17 -2.91 0.82 2.59; C18 1.56 -0.97 1.40; O19 2.50 -1.55 2.03; H20 -0.68 -1.47 1.74; Ru(s) 0.13 -1.76 0.08; Ru(s) -1.23 0.61 0.07; Ru(s) 1.51 0.63 0.03; Ru(s) 2.93 -1.79 -0.07; H(l) -3.90 -2.52 1.05; H(l) 2.86 4.49 1.03; H(l) 4.18 2.13 1.03"}}, "notes": ["Some of the clean face's values are from a cell of another width.", "The clean face's top is no saddle."], "doubts": ["Some of these results are doubtful; see the notes after them."], "notes_on_the_results": {"doubts": ["On PET-MAD 16 of 112 starts of Ru(CH3)Cp(CO)2* on the clean face broke up, so it may split as it lands. Its state is only the lowest that stayed whole."]}, "run_times": ["a search for a fragment's layers with the learned potential PET-MAD (138 atoms): 2,236 s on 16 vCPUs (AMD EPYC).", "anneals by molecular dynamics, and relaxations with a learned potential, and not DFT (116 atoms): 110 s on one shared H100.", "relaxations with a learned potential, and not DFT (116 atoms): 1 s on one shared H100.", "rev-vdW-DF2 relaxation of a slab in our DFT code, 5 runs (116 atoms): 65 to 133 s each on 16 vCPUs (AMD EPYC).", "rev-vdW-DF2 single point on a slab in our DFT code, with a search for lower electronic states, 4 runs (116 to 136 atoms): 39 to 1,302 s each on 16 vCPUs (AMD EPYC, Intel Xeon).", "a search for a fragment's poses with the learned potential PET-MAD (119 atoms): 1,992 s on 16 vCPUs (Intel Xeon).", "a search for a step's saddles with the learned potential PET-MAD, 2 runs (120 to 136 atoms): 2,756 to 3,065 s each on 16 vCPUs (AMD EPYC, Intel Xeon).", "a search for a fragment's poses among spectators with the learned potential PET-MAD (135 atoms): 1,352 s on 16 vCPUs (Intel Xeon).", "rev-vdW-DF2 search for a saddle and its ends in our DFT code, with the learned potential PET-MAD choosing the steps (136 atoms): 2,863 s on 16 vCPUs (Intel Xeon).", "r²SCAN+rVV10 single point on a slab in our DFT code, with a search for lower electronic states, 2 runs (116 to 136 atoms): 365 to 438 s each on 16 vCPUs (AMD EPYC).", "optB88-vdW single point on a slab in our DFT code, with a search for lower electronic states, 2 runs (116 to 136 atoms): 90 to 238 s each on 16 vCPUs (AMD EPYC, Intel Xeon).", "RPBE single point on a slab in our DFT code, with a search for lower electronic states, 2 runs (116 to 136 atoms): 61 to 146 s each on 16 vCPUs (AMD EPYC, Intel Xeon).", "rev-vdW-DF2 force constants of an adsorbate by finite differences in our DFT code, 4 runs (136 atoms): 1,121 to 2,029 s each on 16 vCPUs (AMD EPYC, Intel Xeon)."]}